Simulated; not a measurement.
{"formula": "MgAl2GeN4", "space_group": "I-42m", "property": "elastic stiffness", "method": {"name": "r²SCAN, from the stresses under strains of about 1% with the atoms relaxed, at 0 K", "program": "dft", "known_error": "In our tests of r²SCAN on semiconductors and insulators without moments, the bulk modulus was typically 6% from the measured one (167 crystals), and the shear modulus 4%, mostly too high (57)."}, "notes": ["The constants are the independent ones, in Voigt's notation, with x along a and y in the plane of a and b.", "The first three moduli are a polycrystal's, as Hill's means of Reuss's and Voigt's bounds, and they give the sound speeds and the Debye temperature. The hydrostatic bulk modulus is a single crystal's, in the limit of zero pressure. The minimum conductivity is Cahill's estimate of what vibrations alone would carry in the same solid fully disordered, at high temperature, and isn't the crystal's.", "An elastically stable crystal can still have unstable vibrations.", "The remaining notes are on the crystal's structure and ground state.", "The gap in r²SCAN is typically 20 to 30% too narrow, by our tests."], "structure": {"cell": {"a": 4.501, "c": 8.716}, "sites": [["Mg", "2a", 0, 0, 0], ["Al", "4d", 0, 0.5, 0.25], ["Ge", "2b", 0, 0, 0.5], ["N", "8i", 0.2318, 0.2318, 0.3687]], "relaxed_in": "r²SCAN", "starting_structure": "a calculated one from the Alexandria database"}, "values": {"bulk_modulus_GPa": 189, "shear_modulus_GPa": 109, "young_modulus_GPa": 275, "poisson_ratio": 0.26, "elastically_stable": true, "elastic_constants_GPa": {"C11": 280, "C12": 133, "C13": 154, "C33": 253, "C44": 169, "C66": 153}, "density_g_per_cm3": 3.89, "hydrostatic_bulk_modulus_GPa": 189, "bulk_modulus_bounds_GPa": [189, 189], "shear_modulus_bounds_GPa": [96.1, 123], "universal_anisotropy_index": 1.4, "bulk_over_shear_modulus": 1.72, "young_moduli_along_x_y_z_GPa": [177, 177, 137], "linear_compressibilities_along_x_y_z_per_TPa": [1.73, 1.73, 1.84], "longitudinal_sound_speed_km_per_s": 9.27, "transverse_sound_speed_km_per_s": 5.3, "mean_sound_speed_km_per_s": 5.89, "debye_temperature_K": 787, "minimum_lattice_thermal_conductivity_W_per_m_K": 2.2}, "ground_state": {"method": "r²SCAN", "program": "dft", "energy_above_hull_meV_per_atom": 38, "magnetic_order": "none"}, "run_times": {"this_property": ["r²SCAN relaxation in a fixed cell for the elastic constants, 4 runs (8 atoms, 200 k-points, 5 steps): 20 to 24 s each on 4 vCPUs (AMD EPYC), summing to 90 s."]}}